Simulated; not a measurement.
{"formula": "InPS4", "space_group": "P-1", "property": "effective masses", "method": {"name": "r²SCAN+rVV10 without spin–orbit coupling or phonons, as the bare bands' conductivity masses, averaged over each edge's carriers at 300 K", "program": "The DFT code and BoltzTraP2 26.3.1", "known_error": "In our tests against HSE06 with spin–orbit coupling, r²SCAN's mean masses were 8% off for the electrons of 12 semiconductors and 13% off for the holes of nine, which were mostly too light."}, "notes": ["A carrier's mass is the harmonic mean over directions.", "The distance to the next band is the least at one k-point, among the states within 0.1 eV of the edge.", "Coordinates of k are in the reciprocal axes of the conventional cell.", "The remaining notes are on the crystal's structure and ground state.", "The gap in r²SCAN+rVV10 is typically 20 to 30% too narrow, by our tests."], "caution": "Some of these results are doubtful; see the notes after them.", "structure": {"cell": {"a": 6.25, "b": 6.579, "c": 6.873, "alpha": 89.97, "beta": 99.62, "gamma": 91}, "sites": [["In", "2i", 0.2243, 0.37, 0.3624], ["P", "2i", 0.2928, 0.7152, 0.7187], ["S", "2i", 0.0856, 0.7483, 0.9129], ["S", "2i", 0.1003, 0.7445, 0.4395], ["S", "2i", 0.4278, 0.4251, 0.7338], ["S", "2i", 0.4522, 0.0875, 0.2426]], "relaxed_in": "r²SCAN+rVV10", "starting_structure": "a calculated one from the Alexandria database"}, "values": {"electron_mass_mₑ": 1.2, "electron_masses_by_direction_mₑ": {"at 24° from the normal to the bc plane": 0.75, "at 23° from [1−10]": 1.4, "at 19° from [01−1]": 2.5}, "electron_density_of_states_mass_mₑ": 3.0, "effective_density_of_conduction_states_at_300_K_per_cm3": 1.3e+20, "conduction_bottom_at": "near k = (0.38, 0.3, −0.09)", "distance_to_the_next_conduction_band_eV": 0.2, "hole_mass_mₑ": 2.0, "hole_masses_by_direction_mₑ": {"at 23° from [1−11]": 1.2, "at 15° from [111]": 2.1, "at 11° from [10−1]": 4.8}, "hole_density_of_states_mass_mₑ": 3.2, "effective_density_of_valence_states_at_300_K_per_cm3": 1.5e+20, "valence_top_at": "near k = (0.28, 0.01, 0.17)", "distance_to_the_next_valence_band_eV": 0.04}, "ground_state": {"method": "r²SCAN+rVV10", "program": "dft", "energy_above_hull_meV_per_atom": 32, "magnetic_order": "none"}, "notes_on_the_results": {"notes": ["HSE06 puts the conduction bottom near k = (−0.3, 0.19, 0.3), so the electrons' masses may differ from these.", "The remaining notes are on the crystal's structure and ground state.", "Another structure of this formula, a measured one (COD 2106498) in space group I-4, lies 31 meV per atom below the crystal."]}, "run_times": {"this_property": ["r²SCAN+rVV10 single point with band energies, 5 runs (12 atoms, 36 k-points): from 7 s (bands at 101 k-points) to 13 s (bands at 320 k-points) on 16 vCPUs (AMD EPYC), summing to 52 s.", "r²SCAN+rVV10 single point with band energies (12 atoms, 36 k-points, bands at 2 k-points): 7 s on 4 vCPUs (AMD EPYC).", "BoltzTraP2, band interpolation and Boltzmann transport (12 atoms, 6 bands, 604 irreducible k-points): 9 s on 4 vCPUs (AMD EPYC).", "Together these used 15 vCPU-minutes."]}}